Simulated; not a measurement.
{"formula": "LiBa2OsO6", "space_group": "Fm-3m", "property": "optical response and colour of a metal", "method": {"name": "r²SCAN", "program": "dft", "known_error": "In our tests on 21 metals, its reflectance near 633 nm missed the measured one by 4 percentage points in the median, but by 19 to 28 in copper, TiN and AuAl₂, and in an earlier test by 38 in VN."}, "notes": ["The spectrum is that of independent particles, without local fields or spin–orbit coupling. The free electrons' damping isn't calculated, but taken as 0.1 eV. The transitions between bands are smeared by 0.1 eV, and their lifetimes, which would smooth peaks and dips, are left out.", "A reflectance is a flat surface's at normal incidence, and the colour is that of its mirror reflection in daylight. They and ε are means over polarisations. The film is free-standing and has that mean ε, and the sunlight is AM1.5G. The sphere is far smaller than the wavelength, and a value for a range is a mean over photon energy.", "These are the figures of the magnetic order that is given, and can change much with that order. The plasma energy and colour can be far off if the moments are false.", "The lowest plasmon is taken as the first energy at which ε₁ rises through zero with an ε₂ under 2, or under 5 if that zero is sharp. The strongest peak of energy loss can lie far higher.", "The remaining notes are on the crystal's structure and ground state.", "Without a U, r²SCAN can turn an insulating oxide or halide with moments into a metal.", "The magnetic orders were compared without spin–orbit coupling, which is strong on Os, and can change which is lowest.", "r²SCAN can give a metal moments that are too large, or that the real one lacks, and can choose the wrong order."], "structure": {"cell": {"a": 8.099}, "sites": [["Li", "4a", 0, 0, 0], ["Ba", "8c", 0.25, 0.25, 0.25], ["Os", "4b", 0.5, 0.5, 0.5], ["O", "24e", 0.2669, 0, 0]], "relaxed_in": "r²SCAN", "starting_structure": "a measured one from the Crystallography Open Database"}, "values": {"unscreened_plasma_energy_of_free_electrons_eV": 1.14, "lowest_plasmon_eV": 0.81, "interband_onset_eV": null, "width_of_clear_window_above_plasmon_eV": 1.2, "reflectance_percent": {"450 nm": 31, "550 nm": 26, "633 nm": 23, "650 nm": 22}, "permittivity_at_633_nm": {"ε1": 8.1, "ε2": 0.61}, "interband_ε2": {"0.5 eV": 2.0, "0.75 eV": 0.2, "1 eV": 0.01, "1.25 eV": 0.0, "1.5 eV": 0.0, "2 eV": 0.88, "3 eV": 8.0, "5 eV": 0.52}, "colour_CIELAB": {"L*": 58, "a*": 0, "b*": -7, "C*": 7}, "sunlight_absorbed_by_an_opaque_piece_percent": 75, "daylight_through_a_10_nm_film_percent": 66, "absorption_of_a_small_sphere_in_water_um2_per_um3": {"400 to 700 nm": 8.0, "700 to 1350 nm": 0.19}, "mean_interband_ε2_from_800_to_2500_nm": 0.21}, "ground_state": {"method": "r²SCAN", "program": "dft", "energy_above_hull_meV_per_atom": 0, "magnetic_order": "ferromagnetic"}, "notes_on_the_results": {"notes": ["With the transitions between bands, the lowest plasmon lies at 0.81 eV, where the mean ε₁ rises through zero and ε₂, with the free electrons' part, is 0.34.", "Up to 8 eV, the mean ε₂ of the transitions between bands has a local peak of 8.3 at 3.4 eV. It is already over 1 at 0.3 eV, the lowest energy that is looked at, so no onset is given. But it falls under 1 higher up. Counting only energies below 5 eV, it stays there longest from 0.58 eV, and that stretch ends at 2.01 eV. It stays under 1 from the plasmon up to 2.01 eV, which is a clear window of 1.20 eV.", "Between 0.5 and 5 eV, a small sphere of it in water absorbs with its most prominent peak at 0.67 eV, where its cross-section for each volume is 84 μm² per μm³ and ε is −3.4 + 0.82i. The sphere's plasmon needs ε₁ near −3.5 and a small ε₂."]}, "run_times": {"this_property": ["r²SCAN single point with independent-particle optics (10 atoms, 9×9×9 k-mesh, 57 empty bands, spin-polarised): 16 min on 4 vCPUs (AMD EPYC)."]}}